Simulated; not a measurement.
{"material": "amorphous SiO₂/largely crystalline HfO₂ with an oxide layer of 75% Sn and 25% Ge", "family": "dipole layers between amorphous silica and largely crystalline hafnia", "design": {"dopant": "Sn", "codopant": "Ge", "share": 25}, "added_cations_1e14_per_cm2": {"Ge": 1.81, "Sn": 5.44}, "method": "Learned potentials made this structure. NEP89 quenched the two films, and PET-MAD relaxed them, and then, with every mass set to 25 u, melted the middle of the stack at 5000 K, held it at 3200 K for 4.5 ps, cooled it to 1400 K in 9 ps and then to 100 K, and relaxed it. r²SCAN at 500 eV (PAW, Γ point, dipole correction) then relaxed it for up to 12 steps, towards 0.12 eV/Å. Atoms tagged 0 stayed where the potentials put them, and those tagged 2 moved as one body. The undoped stacks' and crystalline oxides' values were calculated beforehand in the DFT code, with the same PAW files. A threshold shift is the vacuum step of a blank, which is the same stack with a layer of HfO₂, less this stack's.", "check_against_measurements": "This method missed its check: for six elements, differences between mean shifts were 0.32 V off, where 0.25 was allowed and predicting no change gives 0.44. That supports a large change's direction, and not its size. The other quantities are unchecked. No measured shift was compared for Ge. No measured shift was compared for Sn.", "limits": "There is no silicon channel, gate metal or fixed charge, and the layer was put at the interface by hand. The potentials have no explicit long-range electrostatics. PET-MAD's energies favour large dipoles more than r²SCAN's do, so it probably exaggerates differences between layers. The slab's free faces can set its gap. The melt's height is fixed by an assumed volume for each oxide, which the added thickness mostly repeats.", "note": "This is one small glass. Its step scatters from glass to glass by 0.6 to 1.2 V, depending on the layer, so only the mean of many is a prediction. A state's shares are as the DFT code divides it among the atoms, and another division would give other shares.", "zero_of_the_shifts": "The blank only adds HfO₂ to HfO₂, which should shift nothing, yet its vacuum step lies 0.26 ± 0.05 V from that of the stack with no layer, for an unknown cause. So the zero of these shifts is unsure by about that much, and those from the blank were mostly more negative than the measured ones.", "threshold_shift_of_all_cells_V": {"mean": 0.03, "standard_error": 0.074, "cells": 123, "mean_from_the_stack_with_no_layer": 0.295}, "r2SCAN": {"vacuum_step_hafnia_less_silica_eV": -2.21, "slab_gap_eV": 3.626, "highest_filled_state_shares": {"O": 0.97, "Si": 0.03, "Hf": 0.0, "Sn": 0.0, "Ge": 0.0}, "lowest_empty_state_shares": {"O": 0.6, "Si": 0.01, "Hf": 0.12, "Sn": 0.26, "Ge": 0.02}, "threshold_shift_V": 0.419, "largest_force_left_eV_per_angstrom": 0.112, "dopants": {"Ge": {"effective_coordination_number": 4.43, "oxygen_bond_angstrom": 1.783, "share_of_its_oxygens_on_Si": 0.11, "share_of_its_oxygens_on_Hf": 0.67}, "Sn": {"effective_coordination_number": 5.08, "oxygen_bond_angstrom": 2.026, "share_of_its_oxygens_on_Si": 0.17, "share_of_its_oxygens_on_Hf": 0.77}}, "Si_O_Si_bridges": 44, "oxygens_on_one_Si": 8, "O_O_bonds": 0}, "structure_from_the_learned_potentials": {"cell_angstrom": [10.5, 10.5, 29.0], "elements": "O O Si O Si O Si O O O O Si O Si O O Si O O O O O O Si O O O O Si O O O Si Si Si O O Si O O Si O Si O O Si Si O O Si O Si Si O Si Si O O O O O O O O O O O Si O O Si Si Hf O O Hf O Hf Hf O O O O O O Hf O Hf O O O O O Hf Hf O Hf Hf O O Hf Hf O O Hf Hf Hf O O Hf O Hf O O O O O O Hf Hf O O O Hf O Hf O O O O O O O O O O O O Hf O O O Hf Hf O Sn O Ge O O Sn Sn Sn O O O O O O O Sn O O O Sn Ge O O", "tags": "111000110001001010101111110011110111101001001100010100001011100110110101222222112212222211212222122111211211212111222212121211211121111121121121111111111111111111111111", "positions_angstrom": [[7.44, 2.943, 10.226], [3.334, 5.524, 9.963], [0.375, 6.082, 10.622], [10.055, 2.446, 8.891], [4.059, 4.326, 5.941], [10.076, 6.903, 7.733], [3.07, 6.081, 11.464], [9.742, 3.742, 14.36], [9.13, 8.247, 5.854], [6.52, 6.773, 7.696], [8.006, 0.011, 5.786], [4.305, 8.674, 10.499], [5.602, 4.932, 5.875], [1.937, 6.441, 5.633], [1.02, 7.291, 9.694], [5.473, 0.71, 6.523], [6.666, 4.224, 15.525], [7.048, 4.171, 7.928], [7.177, 7.105, 12.319], [9.766, 10.467, 7.639], [8.708, 0.692, 10.218], [5.561, 7.96, 9.808], [4.662, 9.797, 11.627], [3.34, 0.477, 9.218], [5.031, 3.761, 9.486], [7.234, 3.014, 14.589], [3.003, 5.303, 5.095], [2.064, 6.485, 7.258], [7.825, 1.706, 11.165], [9.189, 1.27, 14.831], [2.272, 3.248, 9.236], [3.839, 5.373, 12.706], [3.913, 1.186, 6.367], [7.901, 6.665, 10.966], [6.623, 4.101, 9.499], [6.434, 1.178, 11.83], [1.488, 5.869, 11.763], [9.46, 9.825, 6.149], [7.044, 5.441, 10.304], [7.665, 1.368, 7.981], [1.809, 9.397, 5.89], [8.047, 7.76, 9.739], [6.841, 5.403, 6.872], [6.835, 9.361, 7.899], [9.46, 6.374, 11.317], [0.739, 3.181, 9.813], [6.793, 7.977, 8.755], [0.389, 10.054, 5.365], [3.007, 0.001, 5.658], [4.913, 0.887, 11.404], [3.948, 2.685, 5.649], [3.548, 4.237, 9.015], [1.074, 7.456, 8.094], [0.328, 6.162, 5.328], [9.141, 1.09, 8.655], [9.542, 6.713, 6.206], [1.552, 0.611, 13.051], [3.537, 4.511, 7.422], [3.555, 9.361, 9.204], [8.686, 2.228, 12.427], [0.187, 4.698, 9.806], [3.166, 1.264, 7.813], [1.465, 8.93, 7.453], [3.691, 1.765, 12.07], [3.435, 7.643, 11.36], [2.218, 7.992, 5.128], [1.008, 2.598, 11.34], [8.687, 2.554, 14.0], [8.254, 5.712, 6.093], [2.136, 0.63, 10.308], [6.946, 0.243, 7.029], [2.092, 1.423, 11.757], [9.901, 8.851, 23.468], [2.897, 2.354, 21.899], [8.146, 4.758, 23.894], [8.15, 0.943, 22.379], [9.896, 2.356, 21.896], [4.648, 0.943, 22.382], [3.632, 2.506, 16.308], [8.117, 1.212, 20.269], [2.898, 7.601, 21.882], [1.149, 9.995, 23.9], [8.172, 8.976, 19.429], [8.152, 10.0, 23.9], [9.9, 5.074, 22.08], [6.4, 8.852, 23.472], [6.398, 10.328, 22.09], [1.151, 6.189, 22.362], [4.746, 1.222, 20.298], [8.368, 3.691, 20.04], [4.646, 9.999, 23.905], [1.354, 1.213, 19.96], [9.904, 7.602, 21.88], [2.9, 3.607, 23.48], [6.399, 3.61, 23.476], [8.147, 2.314, 23.851], [2.944, 2.663, 19.751], [9.898, 3.608, 23.478], [9.901, 10.328, 22.084], [6.394, 4.612, 18.725], [4.494, 8.032, 16.426], [4.531, 5.346, 18.508], [4.65, 2.312, 23.856], [8.228, 9.785, 16.619], [6.278, 7.985, 19.739], [1.149, 0.942, 22.378], [9.982, 2.451, 19.709], [6.57, 5.574, 14.669], [1.149, 7.553, 23.838], [1.196, 5.237, 18.547], [1.15, 4.752, 23.896], [0.738, 7.665, 15.746], [6.756, 1.845, 18.151], [2.897, 4.005, 18.049], [6.399, 5.075, 22.074], [8.152, 7.559, 23.833], [6.394, 2.354, 21.895], [2.901, 5.072, 22.082], [2.799, 7.975, 19.871], [8.15, 6.192, 22.36], [1.16, 3.733, 19.962], [4.651, 4.756, 23.896], [9.79, 6.362, 18.312], [2.899, 8.85, 23.47], [4.577, 9.065, 20.25], [9.92, 7.899, 19.654], [1.145, 2.309, 23.853], [4.657, 6.488, 20.239], [1.093, 6.505, 20.211], [5.618, 7.142, 17.998], [6.401, 7.605, 21.881], [3.098, 9.503, 18.349], [4.567, 3.802, 19.995], [3.839, 0.984, 15.136], [2.836, 6.635, 18.383], [3.736, 1.515, 18.174], [4.653, 7.558, 23.833], [9.831, 0.9, 18.382], [6.452, 2.798, 19.832], [2.899, 10.326, 22.086], [0.333, 8.585, 17.692], [5.93, 9.758, 18.292], [4.65, 6.191, 22.361], [9.812, 4.85, 15.932], [8.266, 9.111, 13.887], [7.407, 7.351, 14.253], [2.67, 8.795, 15.713], [4.486, 0.009, 18.998], [7.986, 6.57, 20.153], [0.225, 9.533, 15.036], [7.874, 0.209, 18.341], [2.069, 0.088, 14.901], [1.136, 10.386, 18.256], [1.641, 6.787, 14.268], [5.289, 3.711, 16.24], [5.833, 8.243, 15.134], [1.604, 1.044, 16.641], [1.066, 9.09, 20.016], [4.738, 1.091, 9.797], [7.9, 4.601, 16.628], [8.277, 5.126, 18.676], [2.553, 3.642, 15.109], [1.034, 5.697, 16.531], [4.016, 6.182, 16.047], [3.003, 5.424, 14.493], [9.002, 10.076, 15.101], [9.338, 6.737, 15.283], [10.052, 3.89, 17.944]]}, "structure_after_r2SCAN": {"cell_angstrom": [10.5, 10.5, 29.0], "elements": "O O Si O Si O Si O O O O Si O Si O O Si O O O O O O Si O O O O Si O O O Si Si Si O O Si O O Si O Si O O Si Si O O Si O Si Si O Si Si O O O O O O O O O O O Si O O Si Si Hf O O Hf O Hf Hf O O O O O O Hf O Hf O O O O O Hf Hf O Hf Hf O O Hf Hf O O Hf Hf Hf O O Hf O Hf O O O O O O Hf Hf O O O Hf O Hf O O O O O O O O O O O O Hf O O O Hf Hf O Sn O Ge O O Sn Sn Sn O O O O O O O Sn O O O Sn Ge O O", "tags": "111000110001001010101111110011110111101001001100010100001011100110110101222222112212222211212222122111211211212111222212121211211121111121121121111111111111111111111111", "positions_angstrom": [[7.428, 2.924, 10.208], [3.365, 5.579, 9.886], [0.393, 6.082, 10.598], [10.055, 2.446, 8.891], [4.059, 4.326, 5.941], [10.076, 6.903, 7.733], [3.099, 6.097, 11.391], [9.805, 3.868, 14.176], [9.13, 8.247, 5.854], [6.52, 6.773, 7.696], [8.006, 0.011, 5.786], [4.315, 8.691, 10.498], [5.602, 4.932, 5.875], [1.937, 6.441, 5.633], [1.027, 7.306, 9.696], [5.473, 0.71, 6.523], [6.766, 4.386, 15.364], [7.048, 4.171, 7.928], [7.208, 7.212, 12.214], [9.766, 10.467, 7.639], [8.714, 0.667, 10.204], [5.594, 7.984, 9.842], [4.626, 9.827, 11.632], [3.368, 0.468, 9.196], [5.033, 3.768, 9.504], [7.288, 3.165, 14.427], [3.003, 5.303, 5.095], [2.064, 6.485, 7.258], [7.831, 1.689, 11.132], [9.24, 1.436, 14.811], [2.276, 3.279, 9.223], [3.916, 5.398, 12.608], [3.913, 1.186, 6.367], [7.945, 6.668, 10.91], [6.627, 4.099, 9.494], [6.452, 1.164, 11.82], [1.53, 5.808, 11.707], [9.46, 9.825, 6.149], [7.077, 5.426, 10.31], [7.665, 1.368, 7.981], [1.809, 9.397, 5.89], [8.09, 7.734, 9.673], [6.841, 5.403, 6.872], [6.835, 9.361, 7.899], [9.489, 6.367, 11.322], [0.735, 3.215, 9.771], [6.793, 7.977, 8.755], [0.389, 10.054, 5.365], [3.007, 0.001, 5.658], [4.929, 0.905, 11.378], [3.948, 2.685, 5.649], [3.563, 4.248, 9.003], [1.074, 7.456, 8.094], [0.328, 6.162, 5.328], [9.141, 1.09, 8.655], [9.542, 6.713, 6.206], [1.576, 0.693, 12.967], [3.537, 4.511, 7.422], [3.568, 9.356, 9.196], [8.735, 2.223, 12.355], [0.177, 4.728, 9.743], [3.166, 1.264, 7.813], [1.465, 8.93, 7.453], [3.717, 1.832, 11.998], [3.42, 7.668, 11.34], [2.218, 7.992, 5.128], [1.016, 2.656, 11.3], [8.747, 2.664, 13.889], [8.254, 5.712, 6.093], [2.156, 0.67, 10.262], [6.946, 0.243, 7.029], [2.119, 1.499, 11.676], [10.02, 9.034, 23.222], [3.017, 2.536, 21.653], [8.266, 4.94, 23.648], [8.269, 1.126, 22.133], [10.015, 2.538, 21.65], [4.768, 1.126, 22.136], [3.751, 2.663, 16.111], [8.216, 1.389, 20.025], [3.017, 7.784, 21.636], [1.268, 10.178, 23.654], [8.287, 9.154, 19.228], [8.272, 10.182, 23.654], [10.019, 5.257, 21.834], [6.519, 9.035, 23.226], [6.517, 10.511, 21.844], [1.27, 6.372, 22.116], [4.872, 1.392, 20.06], [8.488, 3.864, 19.818], [4.765, 10.182, 23.659], [1.473, 1.385, 19.725], [10.024, 7.784, 21.634], [3.019, 3.79, 23.234], [6.518, 3.793, 23.229], [8.266, 2.496, 23.605], [3.062, 2.832, 19.516], [10.017, 3.79, 23.232], [10.02, 10.511, 21.838], [6.521, 4.795, 18.528], [4.62, 8.204, 16.222], [4.654, 5.504, 18.234], [4.77, 2.494, 23.61], [8.357, 9.85, 16.456], [6.394, 8.152, 19.5], [1.268, 1.125, 22.132], [10.097, 2.633, 19.462], [6.676, 5.756, 14.553], [1.268, 7.736, 23.592], [1.323, 5.395, 18.328], [1.269, 4.934, 23.65], [0.846, 7.818, 15.554], [6.897, 2.024, 17.902], [2.999, 4.153, 17.814], [6.518, 5.258, 21.828], [8.271, 7.742, 23.587], [6.514, 2.537, 21.649], [3.02, 5.254, 21.836], [2.92, 8.137, 19.633], [8.269, 6.375, 22.114], [1.278, 3.902, 19.746], [4.77, 4.939, 23.65], [9.907, 6.512, 18.08], [3.018, 9.033, 23.224], [4.701, 9.237, 20.021], [10.039, 8.068, 19.421], [1.264, 2.491, 23.606], [4.778, 6.664, 19.99], [1.208, 6.684, 19.971], [5.748, 7.302, 17.76], [6.52, 7.787, 21.635], [3.208, 9.667, 18.133], [4.677, 3.969, 19.739], [3.96, 1.113, 14.98], [2.953, 6.782, 18.165], [3.864, 1.666, 17.95], [4.772, 7.741, 23.587], [9.942, 1.05, 18.169], [6.568, 2.964, 19.587], [3.018, 10.509, 21.84], [0.478, 8.718, 17.52], [6.044, 9.925, 18.05], [4.769, 6.373, 22.115], [9.925, 4.994, 15.724], [8.385, 9.267, 13.704], [7.526, 7.514, 14.104], [2.773, 8.927, 15.53], [4.603, 0.167, 18.772], [8.111, 6.74, 19.914], [0.316, 9.683, 14.9], [7.985, 0.367, 18.113], [2.187, 0.218, 14.762], [1.241, 10.54, 18.07], [1.743, 6.939, 14.078], [5.385, 3.906, 16.1], [5.944, 8.437, 14.931], [1.706, 1.19, 16.469], [1.178, 9.266, 19.824], [4.773, 1.071, 9.768], [8.03, 4.725, 16.439], [8.398, 5.293, 18.454], [2.609, 3.764, 14.949], [1.152, 5.841, 16.313], [4.132, 6.346, 15.867], [3.071, 5.555, 14.371], [9.101, 10.22, 14.939], [9.436, 6.888, 15.097], [10.178, 4.035, 17.737]]}, "run_times": ["melt and quench of 2 cells with the learned potential PET-MAD, 64 runs (168 atoms): 3,478 to 8,667 s each on 4 vCPUs (AMD EPYC).", "r²SCAN relaxation, 128 runs (168 atoms): 98 to 833 s each on 16 vCPUs (AMD EPYC, Intel Xeon).", "HSE06 single point, 4 runs (168 atoms): 520 to 907 s each on 16 vCPUs (AMD EPYC, Intel Xeon)."]}